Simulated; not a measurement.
{"formula": "Ca2GaGeP", "space_group": "P2_1/m", "property": "electric field gradients and quadrupole couplings", "method": {"name": "r²SCAN+rVV10", "program": "dft", "known_error": "In our tests on 74 crystals, 83 quadrupole couplings of various elements lay typically 10% from the measured ones, and within 25% four times in five, though small ones can be far off."}, "notes": ["The gradients are for atoms at rest. Vzz is the tensor's principal value of largest size. A coupling is the size of eQVzz/h, for the isotope's tabulated quadrupole moment Q (Stone, IAEA, INDC(NDS)-0833, 2021). A site's number counts its element's sites in the structure's order."], "caution": "Some of these results are doubtful; see the notes after them.", "values": {"sites": {"Ca1": {"Vzz_1e21_V_per_m2": 2.91, "asymmetry": 0.03, "isotope": "43Ca", "quadrupole_coupling_size_MHz": 2.87, "highest_NQR_line_MHz": 0.615}, "Ca2": {"Vzz_1e21_V_per_m2": 1.73, "asymmetry": 0.15, "isotope": "43Ca", "quadrupole_coupling_size_MHz": 1.7, "highest_NQR_line_MHz": 0.364}, "Ga": {"Vzz_1e21_V_per_m2": 14.2, "asymmetry": 0.18, "Vzz_axis": "along c", "isotope": "69Ga", "quadrupole_coupling_size_MHz": 58.6, "highest_NQR_line_MHz": 29.5}, "Ge": {"Vzz_1e21_V_per_m2": -2.85, "asymmetry": 0.12, "isotope": "73Ge", "quadrupole_coupling_size_MHz": 13.5, "highest_NQR_line_MHz": 2.25}, "P": {"Vzz_1e21_V_per_m2": 4.96, "asymmetry": 0.86}}}, "structure": {"cell": {"a": 7.187, "b": 4.098, "c": 8.721, "beta": 106.81}, "sites": [["Ca", "2e", 0.1724, 0.25, 0.3989], ["Ca", "2e", 0.229, 0.25, 0.969], ["Ga", "2e", 0.4988, 0.25, 0.7282], ["Ge", "2e", 0.6996, 0.25, 0.3042], ["P", "2e", 0.8285, 0.25, 0.8225]], "relaxed_in": "r²SCAN+rVV10", "starting_structure": "a calculated one from the Alexandria database"}, "ground_state": {"method": "r²SCAN+rVV10", "program": "dft", "energy_above_hull_meV_per_atom": 70, "magnetic_order": "none"}, "notes_on_the_results": {"notes": ["By Löwdin's projections, Ga's p orbital along the axis of Vzz holds 0.65 electrons, and the two across it 0.74 each on average. These counts move charge from anions to cations, so they compare only between sites with like neighbours, and to about 0.03 electron. In our tests an imbalance of under 0.2 electron followed the gradient poorly.", "Where the asymmetry is near 1, Vzz's sign and axis say little.", "The remaining notes are on the crystal's structure and ground state.", "In r²SCAN+rVV10, a gap as narrow as this crystal's is often half the real one, or less."]}, "run_times": {"this_property": ["r²SCAN+rVV10 single point with electric field gradients (10 atoms, 360 k-points): 13 s on 16 vCPUs (AMD EPYC).", "r²SCAN+rVV10 single point (10 atoms, 360 k-points): 21 s on 16 vCPUs (AMD EPYC).", "Together these used 9.1 vCPU-minutes."]}}